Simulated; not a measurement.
{"material": "amorphous Sb₁₇Te₈₃", "family": "chalcogenide glasses", "design": {"Ge": 0, "As": 0, "Sb": 17, "Si": 0, "Ga": 0, "chalcogens": {"Te": 100}}, "nominal_atomic_percent": {"Sb": 17, "Te": 83.0}, "method": "One small cell of this glass, which a learned potential quenched from the melt. r²SCAN-D3 in the DFT code relaxed the atoms without spin, in a cell whose volume the potential had set, and HSE06 was run on the result. A gap lies between a cell's highest filled and lowest empty levels at Γ. The gap without tail states leaves about four orbitals per hundred atoms out of each band. The formation energy is from the elements' crystals, with no correction. The quench is many orders of magnitude faster than any real melt's, and the glass has no hydrogen or pores, so a deposited film may be denser or lighter. This composition may crystallise or unmix when it is really melted. In tests r²SCAN-D3 lowered the potential's resting cells by 20 to 75 meV/atom, so the potential's structures are approximate. No glass with Sb and without Ge was compared with measurements. In such selenides this potential has given Sb four Se at 2.72 Å, where measured Ge–Ga–Sb–Se glasses have three at 2.58 Å, so this network may be its artefact.", "check_against_measurements": "None of these values has been checked against measurements.", "atoms_in_the_cell": {"Sb": 14, "Te": 68}, "shows_crystalline_order": false, "formation_energy_ev_per_atom": 0.061, "r2scan_gap_ev": 0.241, "r2scan_gap_without_tail_states_ev": 0.732, "hse06_gap_ev": 0.336, "hse06_gap_without_tail_states_ev": 0.947, "relaxation": {"converged": true, "steps": 34, "energy_change_ev": -5.112, "largest_force_left_ev_per_angstrom": 0.057}, "structure_from_the_learned_potential": {"cubic_cell_side_angstrom": 14.167, "positions_angstrom": {"Sb": [[11.046, 7.732, 10.523], [9.181, 3.971, 10.527], [7.797, 13.302, 4.793], [0.062, 2.023, 2.005], [5.792, 11.59, 1.167], [12.816, 0.194, 6.231], [6.758, 7.611, 13.606], [4.362, 9.951, 10.976], [10.922, 4.577, 6.796], [10.159, 3.881, 0.701], [5.284, 5.773, 2.841], [5.473, 1.459, 2.279], [12.112, 8.333, 4.822], [13.848, 5.754, 0.311]], "Te": [[13.326, 5.539, 10.576], [7.625, 13.925, 1.527], [12.133, 2.567, 4.607], [5.738, 3.425, 10.668], [0.665, 6.76, 8.504], [11.858, 9.656, 7.335], [0.902, 13.688, 4.514], [0.73, 10.391, 7.37], [3.811, 13.527, 8.434], [8.731, 9.677, 10.006], [9.939, 1.779, 2.987], [8.7, 2.676, 7.165], [4.659, 13.571, 12.725], [6.144, 7.504, 10.329], [3.075, 5.139, 5.578], [9.517, 9.825, 3.71], [13.938, 13.193, 13.148], [4.405, 9.126, 14.071], [10.555, 9.321, 1.072], [11.197, 0.172, 12.959], [6.22, 3.439, 13.434], [11.603, 13.435, 2.192], [9.757, 5.988, 12.503], [2.051, 3.137, 12.62], [1.867, 8.037, 11.031], [0.834, 1.244, 10.882], [12.476, 9.242, 12.708], [2.492, 11.936, 12.17], [9.316, 6.283, 8.584], [9.623, 6.002, 4.672], [8.981, 9.428, 7.1], [11.186, 12.353, 4.739], [6.48, 0.567, 8.624], [3.724, 11.394, 4.76], [11.854, 3.095, 9.72], [6.394, 10.819, 4.063], [1.16, 4.598, 2.397], [3.324, 12.612, 2.241], [13.602, 6.102, 5.961], [2.422, 2.657, 8.961], [11.688, 5.908, 2.17], [2.389, 1.213, 0.428], [7.036, 5.391, 6.162], [4.182, 10.772, 8.106], [10.464, 0.723, 8.427], [6.513, 11.902, 11.432], [7.181, 3.661, 2.797], [1.786, 8.033, 3.282], [0.687, 8.535, 0.795], [14.025, 10.151, 10.535], [10.046, 12.146, 11.502], [3.278, 7.717, 6.754], [13.686, 11.637, 1.314], [8.726, 1.794, 12.772], [12.649, 2.924, 13.809], [6.088, 8.047, 6.426], [5.485, 0.752, 5.018], [7.819, 12.503, 7.6], [7.474, 7.425, 2.215], [3.983, 5.778, 10.795], [4.248, 5.38, 0.186], [0.352, 2.762, 7.061], [0.759, 13.054, 8.493], [12.112, 12.501, 9.613], [8.427, 10.04, 13.605], [2.145, 1.982, 4.961], [0.253, 10.203, 4.346], [4.788, 3.989, 7.443]]}}, "structure_relaxed_by_dft": {"cubic_cell_side_angstrom": 14.167, "positions_angstrom": {"Sb": [[11.133, 7.361, 10.411], [9.191, 3.713, 10.268], [7.912, 13.375, 4.974], [14.118, 2.408, 1.831], [5.832, 11.82, 0.847], [12.733, 0.18, 5.681], [6.537, 7.69, 13.891], [4.575, 9.947, 10.972], [10.748, 4.364, 6.74], [9.994, 3.811, 0.47], [4.105, 5.426, 2.538], [4.817, 1.126, 2.78], [12.175, 7.938, 5.408], [13.754, 6.733, 14.039]], "Te": [[13.429, 5.55, 10.679], [7.268, 0.204, 1.791], [12.114, 2.723, 4.386], [6.025, 3.502, 10.842], [0.945, 6.637, 8.691], [11.938, 9.731, 7.646], [0.549, 13.719, 3.642], [0.817, 10.097, 7.828], [3.742, 13.173, 8.545], [8.878, 9.681, 10.379], [9.723, 2.069, 3.025], [8.894, 2.184, 6.922], [4.991, 13.574, 12.836], [6.475, 7.641, 10.583], [3.632, 4.777, 5.753], [9.374, 9.33, 3.896], [14.167, 13.441, 13.699], [4.36, 9.473, 13.871], [10.394, 8.918, 1.143], [11.542, 0.336, 13.1], [6.262, 3.683, 13.689], [10.905, 13.668, 1.905], [9.59, 5.769, 12.207], [1.822, 3.563, 12.36], [2.277, 7.964, 11.183], [0.806, 1.364, 11.042], [12.144, 8.82, 12.806], [2.604, 12.157, 11.69], [9.058, 6.002, 8.448], [9.322, 5.627, 4.468], [8.963, 9.559, 7.491], [10.862, 12.441, 4.59], [6.421, 0.352, 9.106], [3.867, 11.601, 4.494], [12.054, 3.009, 9.416], [7.011, 10.792, 3.971], [0.502, 5.153, 2.616], [3.265, 12.53, 1.958], [13.832, 5.786, 6.263], [3.003, 2.06, 9.1], [12.177, 6.428, 2.218], [2.629, 2.361, 0.601], [6.773, 5.381, 5.636], [4.668, 10.56, 8.022], [10.76, 0.612, 8.439], [6.856, 11.949, 11.343], [6.28, 3.635, 2.972], [1.957, 8.757, 3.148], [0.755, 9.286, 0.646], [0.507, 10.25, 10.681], [10.594, 12.277, 11.685], [3.241, 7.442, 6.249], [13.177, 11.831, 1.59], [8.809, 1.885, 12.932], [12.672, 3.461, 13.719], [5.941, 8.091, 6.639], [4.936, 14.074, 5.516], [8.101, 12.408, 7.717], [5.823, 7.667, 2.688], [4.369, 5.72, 10.261], [4.248, 5.72, 13.784], [0.844, 2.354, 7.2], [0.826, 12.893, 7.602], [12.687, 12.688, 9.876], [8.423, 10.228, 13.746], [1.928, 1.954, 4.684], [14.073, 9.904, 4.607], [5.557, 2.542, 7.502]]}}, "run_times": ["a learned potential's quench at 0.5 K/ps in LAMMPS, 4 melts to a run, 4 runs (400 atoms): 4,263 to 4,365 s each on 4 vCPUs (AMD EPYC).", "a learned potential's quench of 6 small cells in LAMMPS (81 atoms): 247 s on 4 vCPUs (AMD EPYC).", "r²SCAN-D3 relaxation, 6 runs (81 to 82 atoms): 382 to 2,061 s each on 16 vCPUs (Intel Xeon).", "r²SCAN-D3 single point, 6 runs (81 to 82 atoms): 47 to 91 s each on 16 vCPUs (Intel Xeon).", "HSE06 single point, 6 runs (81 to 82 atoms): 503 to 1,131 s each on 16 vCPUs (Intel Xeon)."]}